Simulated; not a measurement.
{"formula": "UIBr2", "space_group": "Cmcm", "property": "Bader charges", "method": {"name": "r²SCAN+rVV10, with Bader's analysis of the density", "program": "our DFT code", "known_error": "In our tests on over 100 crystals, our DFT code's and VASP's mean charges of an element differed by 0.01 e in the median, and by about 0.3 e at most, in perchlorates, where our DFT code's match a calculation with all the electrons."}, "notes": ["A Bader charge is not an oxidation state: in a salt it's usually smaller, and in an alloy it also counts how the atoms share the space.", "Our own script averages the atoms' charges, and gives any maximum of the density on a bond between two like atoms of a non-metal or metalloid to those atoms.", "The values leave out spin–orbit coupling.", "The remaining notes are on the crystal's structure and ground state.", "A partly filled 5f shell has several states in r²SCAN, and a calculation can end in one that is up to 0.1 eV per atom above the lowest, with another gap and another ranking of the magnetic orders.", "The ground state's moments on uranium are the spins alone, without the orbital moments that spin–orbit coupling brings. The real moments on uranium, and their order, may be quite different, or they may vanish.", "r²SCAN puts the filled 5f levels of uranium too high and the empty ones too low, so the real gap may be much wider than r²SCAN's, as it was by 1.5 to 2 eV in our tests of three dioxides.", "With spin–orbit coupling a gap in r²SCAN+rVV10 is usually too narrow, so it needn't be nearer the real one than the gap without.", "r²SCAN+rVV10 can choose the wrong magnetic order, or give one to a crystal that really has none."], "caution": "The crystal's structure or ground state is in some doubt; see the notes after the results.", "values": {"mean_charges_e": {"U": 1.95, "I": -0.58, "Br": -0.68}, "mean_basin_volumes_Å3": {"U": 22.2, "I": 43.4, "Br": 31.9}}, "structure": {"cell": {"a": 4.258, "b": 13.174, "c": 9.227}, "sites": [["U", "4c", 0, 0.2431, 0.25], ["I", "4c", 0, 0.5661, 0.25], ["Br", "8f", 0, 0.1527, 0.5659]], "relaxed_in": "r²SCAN+rVV10", "starting_structure": "a calculated one from the Alexandria database"}, "ground_state": {"method": "r²SCAN+rVV10", "program": "our DFT code", "energy_above_hull_meV_per_atom": 9, "magnetic_order": "ferromagnetic", "kind_of_order_is_decided_in_this_method": false}, "notes_on_the_results": {"notes": ["The remaining notes are on the crystal's structure and ground state.", "The magnetic order is undecided, since the lowest states are too close to rank with confidence.", "The gap depends on the order: in r²SCAN+rVV10 and on the same k-points, another state, with opposed spins and no net moment, has a gap that is 0.17 eV wider."]}, "run_times": {"this_property": ["Our DFT code, r²SCAN+rVV10 single point with Bader charges (8 atoms, 192 k-points, spin-polarised): 60 s on 16 vCPUs (Intel Xeon)."]}}